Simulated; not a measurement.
{"formula": "MnCoSn4", "space_group": "I422", "property": "magnetic ground state among collinear orders", "method": {"name": "r²SCAN", "program": "our DFT code", "known_error": "On metals of V to Ni other than oxides and halides in our tests, it told rightly whether a magnet has a net moment or is an antiferromagnet in 82 of 96, made strong magnets' net moments 14% too large on average, and gave moments to 13 of 22 that have no magnetic order. Its competing phases and elements may have used any of our builds. Put on one zero, their energies agreed within 0.13 meV per atom in nine of ten, but about one magnetic run in fifty ended in another state."}, "notes": ["The moments are spins alone, and a site's is that within a sphere whose radius is about 0.4 of its atom's shortest bond.", "The values with spin–orbit coupling rest on a further run, with no atom moved and the spins started along c. All the others leave it out.", "r²SCAN puts the magnetic metals Cr, Fe and Co too low in energy beside many of their compounds, so one that has been made can seem unstable, most of all where that element is among its competing phases. r²SCAN puts grey tin, the reference for Sn, about 0.1 eV per atom too far below white tin, the metal (against the real difference in Mehl et al., arXiv:2010.07168). So a metal's formation energy can be about 0.1 eV too high for each Sn atom, as our fit to measured intermetallics also finds, with a wide scatter. That changes its energy above the hull only where elemental Sn is a competing phase.", "Plain r²SCAN's moments in the antiferromagnetic metals that we tested were about right where the measured ones are large, but 1 to 2 μB too high where those are about 2 μB or less. Plain r²SCAN also gives moments, small or large, to many metals that have no magnetic order."], "caution": "Some of these results are doubtful; see the notes after them.", "structure": {"cell": {"a": 6.593, "c": 5.366}, "sites": [["Mn", "2a", 0, 0, 0], ["Co", "2b", 0, 0, 0.5], ["Sn", "8j", 0.3383, 0.8383, 0.25]], "relaxed_in": "r²SCAN", "starting_structure": "a calculated one from the Materials Project"}, "values": {"magnetic_order": "antiferromagnetic", "kind_of_order_is_decided_in_this_method": true, "net_moment_μB_per_formula_unit": 0.0, "site_moments_μB": {"Mn": [3.27, -3.27], "Co": [1.43, -1.43]}, "with_spin_orbit": {"sizes_of_spin_moments_μB": {"Mn": 3.28, "Co": 1.46}}, "without_it_on_the_same_k_points": {"sizes_of_spin_moments_μB": {"Mn": 3.28, "Co": 1.46}}, "list_of_orders": [{"order": "the ground state's order (spins opposed in none of the Co–Mn pairs at 2.70 Å, all at 4.68 Å and 4/5 of the Co–Co pairs at 5.40 Å)", "energy_meV_per_magnetic_atom": -51}, {"order": "spins opposed in none of the Co–Mn pairs at 2.70 Å, half at 4.68 Å and 2/5 of the Co–Co pairs at 5.40 Å", "energy_meV_per_magnetic_atom": -11.5}, {"order": "parallel spins", "energy_meV_per_magnetic_atom": 0}]}, "ground_state": {"method": "r²SCAN", "program": "our DFT code", "energy_above_hull_meV_per_atom": 126}, "repeats": [{"of": "relaxation and ground state", "report": ["VASP relaxed MnCoSn₄ again in r²SCAN, from our DFT code's structure but with its own starting spins, with VASP's own PAW files and energies of the elements. Our DFT code's values are in brackets.", "It has space group I422, with a = 6.600 Å (6.593 Å), c = 5.371 Å (5.366 Å), and no atom shifted by more than 0.003 Å within the cell.", "Formation energy: 0.061 eV per atom (0.059).", "Volume: 19.50 Å³ per atom (19.44).", "Gap: 0.00 eV (0.00).", "Net moment: 0.00 μB per formula unit (0.00).", "Largest site moment: 3.29 μB (3.27).", "Magnetism: antiferromagnetic, with no net moment. Spins are parallel out to 2.69 Å, and opposed in all of the Co–Mn pairs at 4.67 Å and in 4/5 of the Co–Co pairs at 5.38 Å. The spins form alternating (100) layers, 3.3 Å apart. The moments within atomic spheres, whose radii are about 0.4 of each atom's shortest bond and so grow with it, are Mn ±3.29, Co ±1.45 μB.", "This is the lowest state found from nine collinear starts. On the structure relaxed from parallel spins, rougher runs with fewer k-points give the states these energies in meV per Mn or Co atom, by the share of pairs that are opposed: this order (none of Co–Mn at 2.70 Å, all at 4.68 Å and 4/5 of Co–Co at 5.40 Å), −51; none of Co–Mn at 2.70 Å, half at 4.68 Å and 2/5 of Co–Co at 5.40 Å, −13.5; parallel, 0. With each relaxed and with the full k-points, this state lies 54 meV per Mn or Co atom below parallel spins. The list leaves out further states, from +53 up."], "run_times": {"this_calculation": ["VASP, r²SCAN single point, 8 runs (spin-polarised): from 1.8 min (6 atoms, 45 k-points, light settings) to 1.9 h (12 atoms, 144 k-points, light settings) on 4 vCPUs, summing to 2.7 h.", "VASP, r²SCAN single point, 6 runs (spin-polarised): from 11 min (12 atoms, 144 k-points, light settings) to 5.6 h (24 atoms, 90 k-points, light settings) on 16 vCPUs (AMD EPYC), summing to 8.4 h.", "The learned potential PET-OMat, finite-difference Hessian to precondition DFT's relaxation, 3 runs: from 8 s (6 atoms) to 13 s (12 atoms) on 4 vCPUs (AMD EPYC), summing to 31 s.", "VASP, r²SCAN relaxation, 3 runs (spin-polarised): from 10 min (6 atoms, 192 k-points, 3 steps) to 27 min (12 atoms, 96 k-points, 4 steps) on 16 vCPUs (AMD EPYC), summing to 52 min.", "VASP, r²SCAN single point with band energies (12 atoms, 180 k-points, bands at 272 k-points, spin-polarised): 77 min on 16 vCPUs (AMD EPYC).", "Together these used 180 vCPU-hours."]}}], "notes_on_the_results": {"notes": ["By their coarse meshes of k-points, the list's energies can be several meV off.", "Spins are parallel out to 2.68 Å, and opposed in all of the Co–Mn pairs at 4.66 Å and in 4/5 of the Co–Co pairs at 5.38 Å. The spins form alternating (100) layers, 3.3 Å apart.", "This is the lowest state found from nine collinear starts. The list's distances and energies, per Mn or Co atom, are from rougher runs with fewer k-points, on the structure relaxed from parallel spins. With the two compared states relaxed and with the full k-points, this state lies 57 meV per Mn or Co atom below parallel spins. The list leaves out further states, from +45 up."]}}